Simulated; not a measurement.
{"step": "O–H → bare O + H on a nearby anion", "site": "a dangling bond on O, backed by one Hf", "place": "1.2 Å into the amorphous HfO₂ from interface 1, monolayer WSe₂ under amorphous HfO₂", "stack": "amorphous HfO₂ on monolayer WSe₂", "series": ["the step X–H → bare X + H on a nearby anion (X is the site's own atom), at the dangling bonds in a stack of amorphous HfO₂ on monolayer WSe₂"], "model": "The clean cell has 210 atoms and is 13.2 × 11.4 Å in the plane. It repeats 6 Å of monolayer WSe₂ and 14 Å of amorphous HfO₂, with no vacuum. The periodic stack alternates unstrained monolayer WSe₂ with amorphous HfO₂, whose outermost O atoms are 12 Å apart, across van der Waals gaps. Two Se atoms have weak bonds, of 3.2 and 3.3 Å, to exposed Hf. The oxide's faces have 2.7 hydroxyl groups per nm². The oxide was melted and quenched alone, between flat walls, on the learned potential NEP89, and then annealed on the learned potential PET-MAD, while a restraint kept the film from polarising along the normal. This one was chosen from 8 that r²SCAN+rVV10 relaxed, by their energies, gaps, built-in fields and odd coordinations. r²SCAN+rVV10 aged it by keeping whichever of 126 local disturbances lowered it, and relaxed its atoms and its period. It is one model of many possible local structures.", "method": "Plane-wave PAW DFT in our DFT code, with waves that fade out about a cutoff of 510 eV and end at 561, the one k-point (¼, ¼, ¼) and 0.01 eV of Gaussian smearing. A model of springs sketched routes for this step, with its possible partners and the sides from which they meet. A learned potential followed those, and proposed 2 routes. The meta-GGA r²SCAN took a single point at each one's top, and relaxed the ends of each, with all atoms free in a fixed lattice. It ran a climbing-image nudged elastic band of five inner images on 1 of them. The screened hybrid HSE06 then relaxed that route's ends and band again. The values in the double range-separated hybrid HISS are single points on HSE06's structures. The values in the GGA RPBE are single points on r²SCAN's structures. In this stack r²SCAN has rVV10 and HSE06 has D3(BJ), and the others have no dispersion. The periodic images of each stage's fitted dipole are removed by this study's own model of layered dielectrics. In the model that corrects for periodic images, the sheet has its bulk crystal's permittivities over one layer's spacing, and a further 0.6 Å of vacuum, with smoothed edges, parts it from the insulator on each side. That width was fitted to the far atoms' potentials in 58 charged states of such stacks with glasses, and in five with h-BN. Every functional's start, top and end were solved with a search for lower electronic states. This is one step at one site of one model, and another mechanism can be lower. The energies have no vibrations, tunnelling or temperature.", "known_errors": "Against 10 measured activation energies of H₂'s reaction with dangling bonds and of the H's loss, with zero-point terms, HSE06 was 0.35 eV off on average (16% of their size). That missed our marks, but beat predicting no change between like cases. The others' mean misses were: HISS 0.36 eV (17%), r²SCAN 0.39 eV (18%). At the Si and Ge of a channel, its barriers counted from H₂ in the gas were on average 0.33 eV too low (21%), and its energies to free an H atom 0.48 eV too high (18%). Some of the measured barriers count from H₂ dissolved in the oxide, which could move that first error by 0.1 eV (6%) either way. Those are all in Si, SiGe, SiC or SiO₂, and no other material's, passivant's or step's energy was checked. In 162 cases drawn at random, a wider search from another seed found a top over 0.1 eV lower in r²SCAN for 11, by up to 1.05 eV (65% of its barrier). In 124 cases, VASP's r²SCAN barrier on the same structures differed by 0.01 eV on average (0.9%).", "notes": ["In HSE06 O195 doesn't end bare, but bonded to Hf57 too."], "conventions": "The reaction energy is the end's less the start's. Each is this route's own local minimum, with the reactants or the products side by side, and their lowest form can lie well under it. Atoms keep their numbers in the clean stack, but for added ones and the site's own H, which follow those, and z runs across the layers. Each near atom is given in one periodic image, so a bond may cross the cell's edge. An IAO charge is an atom's charge in our DFT code's intrinsic atomic orbitals.", "bonds_in_HSE06": {"broken": ["Hf91–O113", "O195–H211"], "formed": ["Hf57–O195", "Hf74–O197", "O158–H211"]}, "barrier_eV": {"HSE06": 1.72, "HISS": 1.83, "r²SCAN": 1.73, "RPBE": 1.61}, "reverse_barrier_eV": {"HSE06": 0.47, "HISS": 0.55, "r²SCAN": 0.52, "RPBE": 0.44}, "reaction_energy_eV": {"HSE06": 1.24, "HISS": 1.29, "r²SCAN": 1.21, "RPBE": 1.16}, "agreement_of_the_functionals": {"spread_of_the_barrier": "0.22 eV, or 13% of HSE06's barrier", "all_give_the_reaction_energy_one_sign": true}, "paths": {"HSE06": {"distance_along_it_angstrom": [0.0, 0.87, 1.8, 2.74, 3.76, 4.55, 5.19], "uncorrected_energy_eV": [0.0, 0.34, 1.2, 1.58, 1.72, 1.43, 1.25], "lengths_angstrom": {"Hf57–O195": [3.62, 3.26, 3.43, 3.54, 3.18, 2.34, 2.11], "Hf74–O197": [2.99, 2.87, 2.88, 2.88, 2.85, 2.79, 2.67], "Hf91–O113": [2.69, 2.79, 2.83, 2.84, 2.88, 2.97, 3.07], "O158–H211": [1.85, 1.47, 0.98, 0.96, 0.96, 0.96, 0.97], "O195–H211": [0.97, 1.03, 2.0, 2.97, 3.65, 3.49, 3.52]}}, "r²SCAN": {"distance_along_it_angstrom": [0.0, 0.86, 1.7, 2.63, 3.66, 4.47, 5.17], "uncorrected_energy_eV": [0.0, 0.29, 1.13, 1.56, 1.73, 1.45, 1.22], "lengths_angstrom": {"Hf57–O195": [3.62, 3.28, 3.37, 3.48, 3.24, 2.42, 2.12], "Hf74–O197": [2.98, 2.84, 2.84, 2.84, 2.83, 2.77, 2.64], "Hf91–O113": [2.63, 2.74, 2.77, 2.78, 2.82, 2.9, 3.04], "O158–H211": [1.83, 1.51, 0.99, 0.96, 0.97, 0.96, 0.97], "O195–H211": [0.97, 1.02, 1.85, 2.81, 3.61, 3.5, 3.52]}}}, "hydrogen's_vibrations_in_r²SCAN": {"moving_atoms_with_all_others_held": ["H211"], "harmonic_modes_per_cm": {"start": [635, 757, 3426], "top": [211, 686, 3619], "end": [622, 808, 3577]}, "note": "The top's unstable mode needs atoms that are held here, so it isn't among these, and the top's zero-point term keeps a mode too many.", "zero_point_energy_to_add_eV": {"barrier": {"H": -0.019, "D": -0.013}, "reverse_barrier": {"H": -0.03, "D": -0.022}, "reaction_energy": {"H": 0.012, "D": 0.008}}}, "rates": {"about": "Estimates as (kT/h) exp(−barrier/kT), with any zero-point term above, and with no entropy or tunnelling. They are for atoms that already lie as at that end, so the supply of a reactant isn't in them. A barrier under 0.15 eV has none, nor has a path with no top between its ends, or an end that is held or that lies over a dip. The isotope ratio is from the harmonic partition functions of the modes above. An error of 0.1 eV is a factor of 18 at 125 °C, and of 6 at 400 °C.", "forward at 125 °C": {"log10_per_second": {"HSE06": -8.6, "HISS": -10.0, "r²SCAN": -8.7, "RPBE": -7.2}, "spread_in_decades": 2.8, "rate_over_that_with_D_for_every_moving_H": 1.0}, "forward at 400 °C": {"log10_per_second": {"HSE06": 0.4, "HISS": -0.4, "r²SCAN": 0.3, "RPBE": 1.2}, "spread_in_decades": 1.6, "rate_over_that_with_D_for_every_moving_H": 1.0}, "reverse at 125 °C": {"log10_per_second": {"HSE06": 7.3, "HISS": 6.3, "r²SCAN": 6.7, "RPBE": 7.7}, "spread_in_decades": 1.4, "rate_over_that_with_D_for_every_moving_H": 1.1}, "reverse at 400 °C": {"log10_per_second": {"HSE06": 9.9, "HISS": 9.3, "r²SCAN": 9.5, "RPBE": 10.1}, "spread_in_decades": 0.8, "rate_over_that_with_D_for_every_moving_H": 1.0}}, "electrons_in_HSE06": {"gap of monolayer WSe₂, eV": 1.75, "start": {"iao_charges": {"H211": 0.37, "O195": -0.76, "O158": -0.78}}, "top": {"iao_charges": {"H211": 0.38, "O195": -0.77, "O158": -0.76}, "localised orbitals over the valence edge of monolayer WSe₂": [{"eV": -1.55, "spin": "both", "filling": 1.0, "largest_shares": {"O195": 0.51}}, {"eV": -1.51, "spin": "both", "filling": 1.0, "largest_shares": {"O195": 0.32}}]}, "end": {"iao_charges": {"H211": 0.39, "O195": -0.78, "O158": -0.77}, "localised orbitals over the valence edge of monolayer WSe₂": [{"eV": -2.14, "spin": "both", "filling": 1.0, "largest_shares": {"O195": 0.22, "O126": 0.07}}]}}, "ends_in_HSE06": {"start": [{"atom": "H211", "bonds_angstrom": {"O195": 0.969}}, {"atom": "O195", "bonds_angstrom": {"H211": 0.969, "Hf51": 1.921}, "bond_angles_degrees": [131.2]}, {"atom": "O158", "bonds_angstrom": {"Hf57": 1.965, "Hf55": 2.0}, "bond_angles_degrees": [107.9]}], "end": [{"atom": "H211", "bonds_angstrom": {"O158": 0.966}}, {"atom": "O195", "bonds_angstrom": {"Hf51": 1.947, "Hf57": 2.109}, "bond_angles_degrees": [116.4]}, {"atom": "O158", "bonds_angstrom": {"H211": 0.966, "Hf55": 2.135, "Hf57": 2.146}, "bond_angles_degrees": [100.2, 103.3, 105.6]}]}, "near_atoms_in_HSE06_angstrom": {"start": {"H211": [-1.18, -2.75, 0.6], "O158": [-0.61, -1.01, 0.83], "Se4": [-1.18, 0.45, -2.03], "Hf57": [0.84, -1.2, 2.15], "Hf55": [-2.06, 0.07, 1.68], "O143": [1.61, 0.71, 2.21], "Se10": [2.13, 0.44, -2.04], "O186": [-1.66, 1.95, 1.54], "H206": [1.28, 2.62, 0.21], "Se2": [0.48, -2.42, -2.0], "O134": [-0.72, -0.19, 3.29], "O128": [2.47, -2.13, 1.34], "O195": [-1.41, -3.68, 0.76], "O165": [1.98, 3.0, 0.75], "O107": [-3.77, -0.6, 0.88], "Se30": [-2.82, -2.41, -2.03], "O126": [0.55, -3.13, 2.88], "O106": [-0.51, 4.57, 1.61], "O110": [-3.02, -1.77, 3.34], "Hf51": [-0.9, -4.88, 2.17], "O122": [1.26, -5.14, 1.26], "Se15": [-1.17, -5.29, -2.02], "O189": [-1.71, -3.96, 3.98], "Hf91": [0.12, -3.55, 4.9], "O113": [2.75, -3.77, 4.4], "O197": [-4.89, -3.32, 2.77], "O174": [-2.81, 5.53, 1.97], "Hf74": [-4.75, 5.15, 2.37]}, "top, those over 0.1 Å from the start": {"H211": [0.0, 0.0, 0.0], "O158": [-0.39, -0.57, 0.67], "Hf55": [-2.11, 0.21, 1.68], "O186": [-1.71, 2.05, 1.5], "H206": [1.37, 2.74, 0.1], "O134": [-0.77, -0.3, 3.21], "O195": [-1.16, -3.35, 0.87], "O126": [0.64, -3.16, 3.0], "O110": [-3.16, -1.75, 3.4], "Hf51": [-0.87, -4.69, 2.05], "Hf91": [0.05, -3.63, 4.94], "O113": [2.88, -3.79, 4.41], "O174": [-2.82, 5.63, 1.96]}, "end, those over 0.1 Å from the start": {"H211": [0.18, 0.46, 0.51], "O158": [-0.36, -0.34, 0.59], "Se4": [-1.23, 0.53, -2.08], "Hf57": [0.66, -1.47, 2.11], "Hf55": [-2.11, 0.24, 1.66], "O143": [1.56, 0.62, 2.14], "O186": [-1.73, 2.08, 1.51], "H206": [1.41, 2.86, -0.01], "O134": [-0.81, -0.33, 3.19], "O195": [-0.71, -2.86, 1.31], "O126": [0.78, -3.21, 3.23], "O106": [-0.51, 4.71, 1.56], "O110": [-3.2, -1.77, 3.41], "Hf51": [-0.75, -4.61, 2.16], "O122": [1.27, -5.05, 1.33], "Hf91": [0.0, -3.65, 5.06], "O113": [2.99, -3.81, 4.41], "O197": [-4.9, -3.46, 2.71], "O174": [-2.76, 5.79, 1.95], "Hf74": [-4.7, 5.33, 2.34]}}, "other_routes_in_r²SCAN": ["Its end relaxed to the start's bonds, or most of the way."], "run_times": ["r²SCAN relaxation in our DFT code (210 atoms): 117 s on 16 vCPUs (AMD EPYC).", "r²SCAN single point with a search for lower states in our DFT code (210 atoms): 329 s on 32 vCPUs (AMD EPYC).", "sketches of the reaction's routes from a model of springs: 4 s on 2 vCPUs (AMD EPYC).", "searches for saddles and their ends with a learned potential, and not DFT (210 atoms): 21 s on one shared H100.", "r²SCAN single point in our DFT code, 2 runs (210 atoms): 121 to 138 s each on 16 vCPUs (Intel Xeon, Intel Xeon 6975P-C).", "r²SCAN relaxation of a reaction's end in our DFT code, 4 runs (210 atoms): 270 to 925 s each on 16 vCPUs (AMD EPYC, Intel Xeon).", "r²SCAN elastic band in our DFT code (210 atoms): 2,612 s on 32 vCPUs (Intel Xeon).", "r²SCAN single point with a search for lower states in our DFT code, 3 runs (210 atoms): 30 to 40 s each on one H100.", "HSE06 relaxation in our DFT code (210 atoms): 37 s on one H200.", "HSE06 single point with a search for lower states in our DFT code (210 atoms): 66 s on one H200.", "HSE06 relaxation of a reaction's end in our DFT code, 2 runs (210 atoms): 26 s each on one H100.", "HSE06 elastic band in our DFT code (210 atoms): 148 s on one H100.", "HSE06 single point with a search for lower states in our DFT code, 2 runs (210 atoms): 66 to 74 s each on one H100.", "HSE06 single point with a search for lower states in our DFT code (210 atoms): 1,810 s on 32 vCPUs (AMD EPYC).", "HISS single point with a search for lower states in our DFT code, 3 runs (210 atoms): 2,350 to 8,168 s each on 32 vCPUs (Intel Xeon).", "HISS single point with a search for lower states in our DFT code (210 atoms): 122 s on one H200.", "RPBE single point with a search for lower states in our DFT code, 4 runs (210 atoms): 14 to 16 s each on one H100.", "r²SCAN displacements of hydrogen in our DFT code, 3 runs (210 atoms): 597 to 826 s each on 16 vCPUs (AMD EPYC, Intel Xeon)."]}